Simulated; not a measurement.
{"material": "amorphous Si₇₂Al₁₉B₉ oxynitride with 65% N", "family": "silicate glasses and oxynitrides", "design": {"base": "Si", "second": "Al", "second_percent": 19, "third": "B", "third_percent": 9, "fourth": null, "fourth_percent": 0, "nitrogen": 65}, "nominal_atomic_percent": {"Al": 7.9, "B": 3.74, "N": 37.96, "O": 20.44, "Si": 29.95}, "method": "One cell of this glass, which learned potentials quenched from the melt and DFT then relaxed. One cell's values scatter about the glass's. Springs kept the hot anions from pairing. So fast a quench leaves more disorder than a real glass has, and the composition may really crystallise or unmix. VASP then calculated the cells in r²SCAN+rVV10 at one k-point, without spin. A cell counts as relaxed if no force is over 0.15 eV/Å. A learned potential proposes how the ions follow a strain or a field, and directions in which it slides are pinned. That can leave one cell's modulus a fifth too high. The moduli are Voigt's averages, an upper bound. Neighbours are counted within 1.32 times the cation's usual distance to its three nearest anions, and their means are over the cations. The mean bond length averages each kind of bond's median. The formation energy is from the elements' crystals and molecules, whose runs had their own cutoff and k-meshes, with no correction. The electrons' responses are plain r²SCAN's. The spectrum is of independent electrons on a finer mesh, with the empty bands raised by HSE06's shift. Tauc's line is fitted where α is 30,000 to 200,000 per cm, and no gap is given where it ends well below the cells' lowest transitions. The index is at 633 nm, from ε∞ in a finite field, with that spectrum's dispersion.", "check_against_measurements": {"summary": "Against measurements on dense films and bulk glasses of oxides and oxynitrides, this method's mean error, and its root-mean-square error in a change, were: density 1% low and 5% (45 cases); Young's modulus 18% low and 21% (29 cases); index 1% high and 3% (34 cases); dielectric constant κ 3% low and 37% (76 cases); Tauc gap 13% low and 23% (31 cases, and 1 with no value). Over amorphous materials of all sorts, they were 1% high and 2% for 50 bond lengths, and 1% high and 13% for 53 coordination numbers. No formation energy or thermal conductivity was compared.", "properties": {"density": {"bar": "met", "least_change_taken_as_resolved": "12%"}, "Young's modulus": {"bar": "missed, with an error in a change of 21% (23% among films), against a bar of 11% and 64% for predicting no change", "least_change_taken_as_resolved": "26%"}, "refractive index": {"bar": "missed, with an error in a change of 4.1% among films, against a bar of 3.5% and 19% for predicting no change", "least_change_taken_as_resolved": "7%"}, "dielectric constant κ": {"bar": "missed, with an error in a change of 37% (45% among films), against a bar of 15% and 90% for predicting no change", "least_change_taken_as_resolved": "57%"}, "Tauc gap": {"bar": "missed, with an error in a change of 23%, against a bar of 9% and 39% for predicting no change", "least_change_taken_as_resolved": "26%"}, "mean bond length": {"bar": "missed, with an error in a change of 2.7% among films, against a bar of 2% and 22% for predicting no change", "least_change_taken_as_resolved": "4%"}, "mean coordination number": {"bar": "missed, with an error in a change of 13% (15% among films), against a bar of 10% and 69% for predicting no change", "least_change_taken_as_resolved": "17%"}}}, "caution": "Some of these results are doubtful; see the notes after them.", "atoms_in_the_cell": {"Al": 8, "B": 4, "N": 38, "O": 21, "Si": 30}, "density_g_per_cm3": 2.766, "youngs_modulus_gpa": 181.995, "mean_coordination": 3.857, "mean_bond_length_angstrom": 1.711, "formation_energy_ev_per_atom": -1.665, "static_dielectric_constant": 6.925, "refractive_index": 1.849, "tauc_gap_ev": 4.886, "bulk_modulus_gpa": 127.085, "shear_modulus_gpa": 72.144, "electronic_dielectric_constant": 3.336, "hse06_gap_between_levels_at_gamma_ev": 4.317, "failures": [], "structure_from_the_learned_potential": {"cubic_cell_side_angstrom": 10.6, "positions_angstrom": {"Al": [[6.258, 10.273, 3.804], [6.842, 9.534, 7.117], [4.598, 2.273, 4.067], [9.525, 7.131, 9.367], [6.124, 6.922, 8.322], [1.168, 5.151, 9.844], [1.15, 8.676, 2.571], [0.85, 1.966, 8.728]], "B": [[3.567, 1.411, 8.317], [2.158, 8.682, 5.574], [2.653, 9.851, 7.825], [2.762, 5.164, 0.946]], "N": [[3.851, 8.504, 10.382], [2.483, 1.807, 7.377], [7.436, 9.15, 2.967], [7.539, 0.425, 8.333], [5.59, 6.485, 10.152], [9.239, 0.431, 3.867], [10.229, 7.238, 7.548], [7.791, 6.883, 1.377], [2.074, 7.384, 6.314], [3.727, 0.023, 8.521], [4.03, 2.668, 8.882], [9.725, 3.136, 0.63], [1.481, 4.611, 1.035], [8.876, 5.545, 5.443], [7.424, 1.767, 0.403], [2.162, 8.929, 4.11], [10.007, 5.992, 0.202], [3.849, 6.056, 4.71], [1.75, 6.769, 9.318], [0.796, 5.325, 5.174], [1.788, 9.067, 8.595], [6.614, 6.296, 3.985], [0.474, 0.844, 10.147], [5.863, 1.282, 3.096], [6.038, 5.837, 6.727], [5.187, 7.581, 2.198], [5.626, 8.679, 8.138], [7.716, 7.927, 6.43], [5.507, 3.744, 4.864], [2.392, 9.861, 6.397], [1.272, 8.945, 0.763], [9.962, 8.232, 2.547], [9.506, 10.589, 1.249], [9.851, 5.351, 2.686], [1.336, 3.786, 8.687], [0.975, 1.381, 5.061], [0.743, 1.742, 2.333], [3.29, 4.665, 6.686]], "O": [[3.638, 4.551, 0.079], [3.665, 0.919, 4.943], [6.975, 10.419, 5.485], [9.31, 10.042, 6.46], [4.814, 9.384, 4.144], [9.688, 8.819, 9.729], [2.794, 2.014, 0.599], [3.033, 0.218, 2.485], [9.785, 3.127, 4.095], [7.829, 6.634, 9.148], [5.778, 10.328, 10.363], [3.222, 2.783, 3.12], [8.287, 3.0, 8.747], [5.215, 2.753, 0.906], [7.178, 3.505, 2.58], [7.412, 4.488, 0.058], [8.269, 1.87, 6.163], [5.06, 4.995, 2.527], [10.195, 7.883, 5.204], [10.16, 1.534, 7.733], [3.147, 6.453, 1.313]], "Si": [[8.602, 1.726, 7.763], [8.247, 3.162, 10.363], [6.271, 4.475, 3.501], [1.374, 7.572, 7.874], [9.025, 9.732, 2.659], [7.02, 0.595, 9.892], [2.451, 1.746, 2.17], [6.421, 2.205, 1.821], [10.554, 1.679, 3.869], [4.772, 6.387, 3.357], [7.323, 6.397, 5.688], [9.941, 4.701, 4.271], [8.519, 0.464, 5.404], [2.226, 0.928, 5.905], [10.302, 6.394, 5.925], [2.779, 3.511, 7.853], [7.151, 6.071, 10.593], [2.412, 5.807, 5.617], [4.524, 7.198, 0.642], [6.857, 7.621, 2.586], [4.765, 9.49, 9.331], [10.549, 9.854, 0.043], [3.947, 2.965, 10.574], [10.371, 1.517, 0.946], [4.811, 4.986, 5.866], [3.422, 10.098, 3.882], [2.19, 8.295, 10.111], [10.437, 4.591, 1.263], [9.313, 8.447, 6.438], [9.474, 6.79, 1.77]]}}, "structure_relaxed_by_dft": {"cubic_cell_side_angstrom": 10.575, "positions_angstrom": {"Al": [[6.244, 10.243, 3.801], [6.834, 9.492, 7.095], [4.609, 2.304, 4.03], [9.485, 7.11, 9.338], [6.111, 6.901, 8.261], [1.146, 5.161, 9.86], [1.116, 8.696, 2.587], [0.857, 1.989, 8.708]], "B": [[3.582, 1.437, 8.3], [2.166, 8.679, 5.574], [2.661, 9.855, 7.811], [2.724, 5.062, 1.024]], "N": [[3.832, 8.51, 10.397], [2.482, 1.832, 7.365], [7.394, 9.088, 2.985], [7.533, 0.411, 8.309], [5.564, 6.472, 10.106], [9.219, 0.42, 3.846], [10.252, 7.208, 7.558], [7.741, 6.874, 1.378], [2.118, 7.367, 6.309], [3.734, 0.048, 8.516], [4.057, 2.705, 8.847], [9.682, 3.121, 0.618], [1.439, 4.6, 1.08], [8.897, 5.456, 5.54], [7.404, 1.762, 0.401], [2.148, 8.927, 4.109], [9.989, 5.973, 0.204], [3.756, 5.981, 4.545], [1.805, 6.754, 9.339], [0.805, 5.285, 5.165], [1.805, 9.055, 8.575], [6.849, 6.22, 3.973], [0.46, 0.841, 10.105], [5.865, 1.281, 3.086], [6.008, 5.858, 6.663], [5.167, 7.524, 2.225], [5.6, 8.654, 8.111], [7.735, 7.893, 6.442], [5.51, 3.769, 4.812], [2.395, 9.866, 6.387], [1.251, 8.93, 0.772], [9.921, 8.213, 2.546], [9.462, 10.558, 1.239], [9.8, 5.345, 2.705], [1.356, 3.807, 8.693], [0.954, 1.405, 5.066], [0.743, 1.726, 2.313], [3.3, 4.681, 6.64]], "O": [[3.608, 4.561, 0.115], [3.647, 0.962, 4.915], [6.975, 10.375, 5.482], [9.34, 10.015, 6.445], [4.797, 9.38, 4.161], [9.655, 8.795, 9.687], [2.79, 2.024, 0.564], [3.034, 0.222, 2.463], [9.749, 3.11, 4.048], [7.799, 6.614, 9.117], [5.804, 10.252, 10.356], [3.223, 2.801, 3.072], [8.222, 3.003, 8.708], [5.214, 2.751, 0.897], [7.183, 3.522, 2.574], [7.377, 4.482, 0.047], [8.246, 1.865, 6.134], [5.108, 4.944, 2.465], [10.189, 7.82, 5.2], [10.137, 1.592, 7.711], [3.196, 6.334, 1.588]], "Si": [[8.571, 1.732, 7.734], [8.203, 3.155, 10.327], [6.321, 4.562, 3.499], [1.418, 7.541, 7.874], [8.96, 9.692, 2.65], [7.026, 0.573, 9.878], [2.448, 1.743, 2.139], [6.425, 2.225, 1.83], [10.526, 1.667, 3.85], [4.277, 6.247, 2.968], [7.359, 6.356, 5.669], [9.904, 4.677, 4.29], [8.519, 0.45, 5.39], [2.221, 0.953, 5.89], [10.302, 6.338, 5.957], [2.791, 3.543, 7.83], [7.127, 6.063, 10.575], [2.403, 5.793, 5.571], [4.606, 7.262, 0.634], [6.82, 7.508, 2.701], [4.762, 9.475, 9.309], [10.506, 9.834, 0.03], [3.962, 2.974, 10.535], [10.333, 1.508, 0.934], [4.805, 5.005, 5.774], [3.414, 10.092, 3.876], [2.177, 8.309, 10.1], [10.361, 4.566, 1.289], [9.327, 8.418, 6.434], [9.418, 6.778, 1.781]]}}, "notes_on_the_results": {"known_limit": "Over the 6 cells of amorphous Si₇₂Al₁₉B₉ oxynitride with 65% N, 2 of the 23 B atoms have only two neighbours. The learned potential's fast quench often leaves such atoms, so boron's coordination here, and the properties that depend on it, needn't be a real glass's."}, "run_times": ["melt and quench on the learned potential PET-MAD-S 1.6 (with VASP's single points, to correct its pressure), 6 runs (101 to 103 atoms): 5,197 to 7,774 s each on 4 vCPUs (AMD EPYC).", "r²SCAN+rVV10 relaxation in VASP, 6 runs (101 to 103 atoms): 205 to 493 s each on 16 vCPUs (AMD EPYC, Intel Xeon).", "r²SCAN response to a field in VASP, 4 runs (101 atoms): 364 to 799 s each on 16 vCPUs (AMD EPYC, Intel Xeon).", "r²SCAN+rVV10 force constants in VASP, 4 runs (101 atoms): 361 to 747 s each on 16 vCPUs (AMD EPYC, Intel Xeon).", "r²SCAN+rVV10 elastic constants in VASP, 6 runs (101 to 103 atoms): 484 to 792 s each on 16 vCPUs (AMD EPYC, Intel Xeon).", "HSE06 levels in VASP, 4 runs (101 atoms): 72 to 131 s each on 16 vCPUs (AMD EPYC, Intel Xeon).", "r²SCAN optical spectrum in VASP, 4 runs (101 atoms): 429 to 591 s each on 16 vCPUs (AMD EPYC, Intel Xeon)."]}